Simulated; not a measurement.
{"formula": "RbBi2F8", "space_group": "C2/m", "property": "Bader charges", "method": {"name": "r²SCAN, with Bader's analysis of the density", "program": "our DFT code", "known_error": "In our tests on over 100 crystals, our DFT code's and VASP's mean charges of an element differed by 0.01 e in the median, and by about 0.3 e at most, in perchlorates, where our DFT code's match a calculation with all the electrons."}, "notes": ["A Bader charge is not an oxidation state: in a salt it's usually smaller, and in an alloy it also counts how the atoms share the space.", "Our own script averages the atoms' charges, and gives any maximum of the density on a bond between two like atoms of a non-metal or metalloid to those atoms.", "Electrons between the atoms, as in an electride, count as an atom's unless the density has a maximum there.", "The values leave out spin–orbit coupling."], "caution": "The crystal's structure or ground state is in some doubt; see the notes after the results.", "values": {"mean_charges_e": {"Rb": 0.92, "Bi": 2.43, "F": -0.72}, "mean_basin_volumes_Å3": {"Rb": 24.2, "Bi": 14.7, "F": 14.3}}, "structure": {"cell": {"a": 7.104, "b": 10.858, "c": 4.397, "beta": 98.2}, "sites": [["Rb", "2a", 0, 0, 0], ["Bi", "4h", 0, 0.3235, 0.5], ["F", "4g", 0, 0.2699, 0], ["F", "4i", 0.4096, 0, 0.238], ["F", "8j", 0.1903, 0.1443, 0.5578]], "relaxed_in": "r²SCAN", "starting_structure": "a calculated one from the Alexandria database"}, "ground_state": {"method": "r²SCAN", "program": "our DFT code", "energy_above_hull_meV_per_atom": 49, "magnetic_order": "none"}, "notes_on_the_results": {"notes": ["The remaining notes are on the crystal's structure and ground state.", "The ground state's Fermi level lies about 0.7 eV below a gap of about 4.8 eV, with 1 hole between them for every 11 atoms.", "By the formula's charges, its Bi has a partly filled s shell, so in the real crystal those ions may split into two valences and open a gap. In our tests BaBiO₃, SrBiO₃ and BiO₂ were metals with one Bi site, but had gaps in lower forms with two."]}, "run_times": {"this_property": ["Our DFT code, r²SCAN single point with Bader charges (11 atoms, 540 k-points): 10 s on 16 vCPUs (Intel Xeon)."]}}